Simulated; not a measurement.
{"formula": "Y4NiSn8", "space_group": "Pmm2", "property": "Mössbauer parameters", "of": {"nucleus": "119Sn"}, "method": {"name": "r²SCAN", "program": "dft", "known_error": "In our tests its isomer shifts missed 27 measured ones by 0.12 mm/s on average, and its splittings were typically a quarter off, and too large for tin(II)."}, "notes": ["The parameters are for atoms at rest. Velocities are for the γ ray of 23.87 keV. The splitting has the sign of eQVzz, for the excited level's tabulated quadrupole moment Q of −132 mb (Stone, IAEA, INDC(NDS)-0833, 2021). A site's number counts its element's sites in the structure's order.", "The isomer shift is against CaSnO₃ or SnO₂, from the density at the nucleus by a straight line that is fitted to the measured shifts of 27 sites. How well it ranks similar crystals hasn't been tested.", "Spin–orbit coupling is left out, which can move the gradients at and beside Sn. In our tests it moved some heavy elements' by next to nothing, and Bi's in Bi₂Se₃ by over half.", "Where the asymmetry is near 1, the signs and Vzz's axis say little."], "values": {"sites": {"Sn1": {"isomer_shift_mm_per_s": 2.17, "quadrupole_splitting_mm_per_s": 1.29, "Vzz_1e21_V_per_m2": -15.6, "asymmetry": 0.03, "Vzz_axis": "along c"}, "Sn2": {"isomer_shift_mm_per_s": 1.8, "quadrupole_splitting_mm_per_s": 0.55, "Vzz_1e21_V_per_m2": -6.1, "asymmetry": 0.76, "Vzz_axis": "along a"}, "Sn3": {"isomer_shift_mm_per_s": 2.23, "quadrupole_splitting_mm_per_s": -1.74, "Vzz_1e21_V_per_m2": 18.4, "asymmetry": 0.94, "Vzz_axis": "along c"}, "Sn4": {"isomer_shift_mm_per_s": 1.93, "quadrupole_splitting_mm_per_s": -1.96, "Vzz_1e21_V_per_m2": 22.7, "asymmetry": 0.5, "Vzz_axis": "along a"}, "Sn5": {"isomer_shift_mm_per_s": 2.2, "quadrupole_splitting_mm_per_s": -1.76, "Vzz_1e21_V_per_m2": 19.7, "asymmetry": 0.72, "Vzz_axis": "along c"}, "Sn6": {"isomer_shift_mm_per_s": 1.92, "quadrupole_splitting_mm_per_s": -1.81, "Vzz_1e21_V_per_m2": 20.5, "asymmetry": 0.61, "Vzz_axis": "along b"}, "Sn7": {"isomer_shift_mm_per_s": 2.15, "quadrupole_splitting_mm_per_s": -1.6, "Vzz_1e21_V_per_m2": 17.5, "asymmetry": 0.81, "Vzz_axis": "along c"}, "Sn8": {"isomer_shift_mm_per_s": 2.16, "quadrupole_splitting_mm_per_s": 1.45, "Vzz_1e21_V_per_m2": -17.4, "asymmetry": 0.03, "Vzz_axis": "along c"}}, "mean_isomer_shift_mm_per_s": 2.07}, "structure": {"cell": {"a": 4.385, "b": 4.36, "c": 17.009}, "sites": [["Y", "1a", 0, 0, 0], ["Y", "1b", 0, 0.5, 0.2017], ["Y", "1c", 0.5, 0, 0.494], ["Y", "1d", 0.5, 0.5, 0.7048], ["Ni", "1a", 0, 0, 0.7876], ["Sn", "1a", 0, 0, 0.3492], ["Sn", "1a", 0, 0, 0.6435], ["Sn", "1b", 0, 0.5, 0.53], ["Sn", "1b", 0, 0.5, 0.8616], ["Sn", "1c", 0.5, 0, 0.1634], ["Sn", "1c", 0.5, 0, 0.8609], ["Sn", "1d", 0.5, 0.5, 0.0461], ["Sn", "1d", 0.5, 0.5, 0.3458]], "relaxed_in": "r²SCAN", "starting_structure": "a calculated one from the Materials Project"}, "ground_state": {"method": "r²SCAN", "program": "dft", "energy_above_hull_meV_per_atom": 10, "magnetic_order": "none"}, "notes_on_the_results": {"notes": ["At Sn2, a coarser mesh of k-points changes the quadrupole splitting by 0.03 mm/s.", "By Löwdin's projections, Sn4's valence shell holds 1.40 s and 2.86 p electrons, of which the p orbital along the axis of Vzz holds 0.79 electrons, and the two across it 1.03 each on average; Sn5's valence shell holds 1.43 s and 2.78 p electrons, of which the p orbital along the axis of Vzz holds 0.77 electrons, and the two across it 1.01 each on average; Sn6's valence shell holds 1.40 s and 2.86 p electrons, of which the p orbital along the axis of Vzz holds 0.80 electrons, and the two across it 1.03 each on average. These counts move charge from anions to cations, so they compare only between sites with like neighbours, and to about 0.03 electron. In our tests such counts followed large changes of a gradient, but not always those of about 10%. In a few test crystals an s electron was worth about +3.6 mm/s of shift, and a p electron −0.4."]}, "run_times": {"this_property": ["r²SCAN single point with electric field gradients, 2 runs (13 atoms): 23 s (256 k-points) and 34 s (594 k-points) on 16 vCPUs (AMD EPYC).", "r²SCAN single point (13 atoms, 256 k-points): 17 s on 16 vCPUs (AMD EPYC).", "Together these used 20 vCPU-minutes."]}}